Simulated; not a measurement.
{"formula": "FrHCl6", "space_group": "C2/m", "property": "spin–orbit splittings at the band edges", "method": {"name": "r²SCAN with spin–orbit coupling", "program": "dft", "known_error": "In our tests on 11 semiconductors with no atom heavier than tellurium, r²SCAN's split-off energies were typically 5% under the measured ones (in Carrier and Wei, arXiv:cond-mat/0403409), while its gaps are usually too narrow, and its spin splittings have had only one test against measurement (Sakano et al., arXiv:1205.3005)."}, "notes": ["The bands, and so the gap, were made self-consistent with spin–orbit coupling, with no atom moved.", "The crystal has an inversion, which with time reversal keeps every level twofold, so no band's spins are split.", "Coordinates of k are in the reciprocal axes of the conventional cell.", "The remaining notes are on the crystal's structure and ground state.", "Nearly all the compounds of Fr from which the hull is built are copies of like elements' compounds, so a missing competing phase is likelier than usual.", "The gap of a halide in r²SCAN+rVV10 is typically 25 to 35% too narrow, by our tests."], "structure": {"cell": {"a": 8.732, "b": 6.477, "c": 7.975, "beta": 94.79}, "sites": [["Fr", "2a", 0, 0, 0], ["H", "2b", 0, 0.5, 0], ["Cl", "4i", 0.1619, 0, 0.4404], ["Cl", "4i", 0.3582, 0, 0.3178], ["Cl", "4i", 0.3758, 0, 0.8487]], "relaxed_in": "r²SCAN+rVV10", "starting_structure": "a guess, made by putting other elements into another crystal's structure, with its cell estimated from like compounds, by learned potentials and a fit to DFT's volumes"}, "values": {"r²SCAN_gap_without_the_coupling_eV": 2.69, "r²SCAN_gap_with_the_coupling_eV": 2.67, "valence_top_at": "near k = (0.63, 0, 0.16)", "conduction_bottom_at": "near k = (0.44, 0.01, −0.36)", "valence_spin_splitting_meV": 0, "valence_spin_splitting_coefficient_α_eV_Å": 0, "conduction_spin_splitting_meV": 0, "conduction_spin_splitting_coefficient_α_eV_Å": 0}, "ground_state": {"method": "r²SCAN+rVV10", "program": "dft", "energy_above_hull_meV_per_atom": 27, "magnetic_order": "none"}, "notes_on_the_results": {"notes": ["Without the coupling, neither edge is a threefold level that lies clear of the other bands, so no split-off energy is given.", "The remaining notes are on the crystal's structure and ground state.", "The crystal's relaxation began in space group P-1 with 8 atoms in the primitive cell, and ended within 0.03 Å of the higher symmetry of space group C2/m."]}, "run_times": {"this_property": ["r²SCAN single point (8 atoms, 48 k-points): 16 s on 4 vCPUs (Intel Xeon).", "r²SCAN single point (8 atoms, 196 k-points): 9 s on 16 vCPUs (Intel Xeon).", "r²SCAN single point with band energies (8 atoms, 48 k-points, bands at 156 k-points): 12 s on 16 vCPUs (Intel Xeon).", "r²SCAN single point with band energies (8 atoms, 48 k-points, bands at 85 k-points): 28 s on 4 vCPUs (Intel Xeon).", "r²SCAN+SOC single point with band energies (8 atoms, 48 k-points, with a search for the band edges over many further k-points): 5.4 min on 16 vCPUs (Intel Xeon).", "Together these used 95 vCPU-minutes."]}}